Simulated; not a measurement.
{"formula": "Ca2LaNiPt8", "space_group": "R-3m", "property": "magnetic moments under pressure", "method": {"name": "r²SCAN, from cells of slightly less and more volume with the shape and atoms relaxed, at 0 K", "program": "dft", "known_error": "In our tests of r²SCAN on three strongly magnetic metals, the net moment's fall with pressure was within 12% of the measured one in two of them, but three times too small in YFe₂, and in 29 crystals whose d ln m/d ln V was 1 or more, another meta-GGA found no magnetic order in half, and typically differed by a factor of two in the rest."}, "notes": ["The values leave out spin–orbit coupling."], "caution": "The crystal's structure or ground state is in some doubt; see the notes after the results.", "values": {"log_moment_slope_with_log_volume": null, "hydrostatic_bulk_modulus_GPa": 157}, "structure": {"cell": {"a": 5.398, "c": 25.853}, "sites": [["Ca", "6c", 0, 0, 0.1427], ["La", "3a", 0, 0, 0], ["Ni", "3b", 0, 0, 0.5], ["Pt", "6c", 0, 0, 0.3323], ["Pt", "18h", 0.1666, 0.8334, 0.2457]], "relaxed_in": "r²SCAN", "starting_structure": "a calculated one from the Open Quantum Materials Database"}, "ground_state": {"method": "r²SCAN", "program": "dft", "energy_above_hull_meV_per_atom": 43, "magnetic_order": "antiferromagnetic", "kind_of_order_is_decided_in_this_method": false}, "notes_on_the_results": {"notes": ["With 2% less and more volume (steps of 0.02 in ln V), and the shape and atoms relaxed, in the same magnetic order, the pressure changes by +3.32 and −2.95 GPa, which is a bulk modulus of 157 GPa. Each 1% of volume changes a by 0.30% and c by 0.39%.", "The moments are too weak for a slope, at 0.044 μB per atom. From the squeezed cell to the stretched one, the integral of the spin density's size is 0.000, 0.044 and 0.073 μB per atom.", "The remaining notes are on the crystal's structure and ground state.", "The magnetic order is undecided, since the lowest states are too close to rank with confidence. DFT often gives a metal weak moments that the real one lacks, so this one's may not be real.", "Spin–orbit coupling takes the ground state's largest spin moment from 0.34 to 0.03 μB."]}, "run_times": {"this_property": ["r²SCAN relaxation in a fixed cell, 8 runs (24 atoms, 225 k-points, spin-polarised): from 2.1 min (1 step) to 5.2 min (3 steps) on 16 vCPUs, summing to 28 min."]}}